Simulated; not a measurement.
{"formula": "K2BiMoO4(PO4)", "space_group": "Ibca", "property": "relaxed structure and formation energy", "method": {"name": "r²SCAN", "program": "dft", "known_error": "On oxides and halides in our tests, it missed measured formation enthalpies by 0.07 eV per atom and volumes by 1% on average. Its competing phases and elements may have used any of our builds. Put on one zero, their energies agreed within 0.13 meV per atom in nine of ten, but about one magnetic run in fifty ended in another state."}, "notes": ["A learned potential took the relaxation's first steps, and DFT finished it. No distortion of lower symmetry was looked for, except any that an order of spins or orbitals brings, so the crystal may be unstable against one.", "The values with spin–orbit coupling rest on a further run, with no atom moved. All the others leave it out. In our tests on four compounds of Pb, formation energies lay 0.12 eV per atom below measured enthalpies on average without the coupling, and 0.03 below with it.", "The hull is built from a list of measured and predicted phases of these elements, in the same method. Most of those were relaxed by a learned potential and then loosely by DFT, which in a few left the potential's cell as it was.", "In our tests the cohesive energies of 22 transition metals missed by 0.4 eV per atom on average, and a compound carries its elements' errors in proportion.", "Without spin–orbit coupling, which lowers free atoms of Tl, Pb, Bi and Po, the cohesive energy is too high.", "A label such as O1 counts that element's sites, in the structure's order.", "Our list of phases has no other structure of this formula, so none was compared.", "With spin–orbit coupling a gap in r²SCAN is usually too narrow, so it needn't be nearer the real one than the gap without."], "caution": "Some of these results are doubtful; see the notes after them.", "structure": {"cell": {"a": 7.055, "b": 12.471, "c": 19.731}, "sites": [["K", "16f", 0.0329, 0.08, 0.1553], ["Bi", "8d", 0.25, 0.3292, 0], ["Mo", "8e", 0, 0.25, 0.3317], ["P", "8d", 0.25, 0.0724, 0], ["O", "16f", 0.0582, 0.1384, 0.7818], ["O", "16f", 0.0811, 0.15, 0.0114], ["O", "16f", 0.2032, 0.2188, 0.3825], ["O", "16f", 0.2227, 0.0005, 0.5619]], "relaxed_in": "r²SCAN", "before_relaxation": {"source": "a calculated one from the Materials Project", "space_group": "Ibca", "cell": {"a": 7.149, "b": 12.586, "c": 20.025}, "sites": [["K", "16f", 0.0328, 0.0792, 0.1556], ["Bi", "8d", 0.25, 0.3297, 0], ["Mo", "8e", 0, 0.25, 0.3321], ["P", "8d", 0.25, 0.0729, 0], ["O", "16f", 0.0598, 0.138, 0.7818], ["O", "16f", 0.082, 0.1508, 0.0112], ["O", "16f", 0.2032, 0.2171, 0.3829], ["O", "16f", 0.2234, 0.0002, 0.5616]]}}, "values": {"formation_energy_eV_per_atom": -2.21, "energy_above_hull_meV_per_atom": 0, "cohesive_energy_eV_per_atom": 4.96, "band_gap_eV": 3.89, "gap_is_direct": false, "least_direct_gap_eV": 4.02, "density_g_per_cm3": 4.15, "volume_Å3_per_atom": 16.69, "magnetic_order": "none", "formation_energy_with_spin_orbit_eV_per_atom": -2.165, "band_gap_with_spin_orbit_eV": 3.63, "least_direct_gap_with_spin_orbit_eV": 3.76, "dimensions_of_bonding": 3, "is_polar": false, "nearest_neighbours_Å": {"P–O": 1.54, "Mo–O": 1.75, "Bi–O": 2.36, "K–O": 2.68}, "neighbours": {"K": "8 O at 2.68 to 3.22 Å", "Bi": "8 O at 2.36 to 2.54 Å", "Mo": "4 O (2 at 1.75 and 2 at 1.79 Å) [MoO₄ tetrahedron]", "P": "4 O (2 at 1.54 and 2 at 1.55 Å)", "O1": "1 Mo at 1.75 Å and 3 K (1 at 2.68, 1 at 3.06 and 1 at 3.22 Å)", "O2": "1 P at 1.55 Å, 2 Bi at 2.36 and 2.54 Å and 1 K at 2.99 Å", "O3": "1 Mo at 1.79 Å, 1 Bi at 2.42 Å (Mo–O–Bi 134°) and 2 K at 2.99 and 3.21 Å", "O4": "1 P at 1.54 Å, 1 Bi at 2.46 Å and 2 K at 2.72 and 2.76 Å"}, "shortest_distances_of_other_pairs_Å": {"K–P": 3.43, "K–Bi": 3.83, "Bi–Mo": 3.89, "K–Mo": 3.93}, "lowest_mixture_of_other_formulas": [{"formula": "K3Bi2(PO4)3", "space_group": "C2/c", "share_of_atoms": 0.513, "formation_energy_eV_per_atom": -2.26, "structure_is_from": "the Materials Project"}, {"formula": "K5BiMo4O16", "space_group": "P2/m", "share_of_atoms": 0.333, "formation_energy_eV_per_atom": -2.188, "structure_is_by_analogy": true}, {"formula": "KBiMo2O8", "space_group": "P2_1/c", "share_of_atoms": 0.154, "formation_energy_eV_per_atom": -2.062, "structure_is_by_analogy": true}], "energy_above_that_mixture_meV_per_atom": -4}, "notes_on_the_results": {"notes": ["Through its 8 O, Bi shares edges with 2 Bi and 2 P, and corners with 2 Mo and 2 P. Through its 4 O, Mo shares corners with 2 Bi. Through its 4 O, P shares edges with 2 Bi, and corners with 2 Bi. That count leaves out K.", "The formation energy is relative to bcc K, rhombohedral Bi, bcc Mo, black P (measured enthalpies usually start from red P or else from white P, which lies higher) and O₂ molecules.", "The relaxed crystal is itself among the listed phases, one from the Materials Project, and the Materials Project or the COD lists a sample in its space group.", "No moments survive from a start with parallel spins.", "The band gap is indirect, from a point near k = (0.42, 0, 0) to the zone-boundary point k = (0, 0, 1). The least direct gap lies at the zone-boundary point k = (0, 0, 1). Here k is in the reciprocal axes of the conventional cell.", "Its band edges weren't searched for again with spin–orbit coupling, so its gap with that may be too wide.", "Without spin–orbit coupling, a wide gap in r²SCAN of an oxide of Bi is typically within about 10% of the measured edge of absorption."]}, "run_times": {"relaxation_and_ground_state": ["The learned potential PET-MAD, first guess at the structure, which DFT may not use (52 atoms): 18 s on 4 vCPUs (AMD EPYC).", "r²SCAN single point, 2 runs (52 atoms): 11 s (16 k-points, spin-polarised) and 23 s (48 k-points) on 16 vCPUs (AMD EPYC).", "r²SCAN single point (52 atoms, 9 k-points): 21 s on 4 vCPUs (AMD EPYC).", "r²SCAN relaxation (52 atoms, 16 k-points, 5 steps): 17 s on 16 vCPUs (AMD EPYC).", "r²SCAN single point with band energies, 3 runs (52 atoms, 16 k-points): from 14 s (bands at 10 k-points) to 28 s (bands at 36 k-points) on 16 vCPUs (AMD EPYC), summing to 61 s.", "r²SCAN+SOC single point with band energies (52 atoms, 9 k-points, bands at 11 k-points): 51 s on 16 vCPUs (AMD EPYC).", "Together these used 46 vCPU-minutes."]}}